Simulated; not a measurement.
{"formula": "Sr2MnSb2", "space_group": "Pnma", "property": "surface energy and band edges", "of": {"face": "(1 0 1)", "termination": "half a plane of Sr, with 2 Sr at 0.70 Å, 2 Mn at 1.31 Å, half a plane of Sr at 1.84 Å and Sb at 2.13 Å beneath it as cut"}, "method": {"name": "r²SCAN+rVV10 on a slab", "program": "dft"}, "notes": ["The cut isn't flat, but goes round some atoms.", "The slab is bare and stoichiometric. A learned potential (PET-OMat) chose its cut and starting positions, from which r²SCAN+rVV10 relaxed it.", "The values leave out spin–orbit coupling.", "The remaining notes are on the crystal's structure and ground state.", "Without a U, the gap in r²SCAN+rVV10 of a compound with moments on an open d shell can be several times too narrow.", "r²SCAN+rVV10 can choose the wrong magnetic order, or give one to a crystal that really has none."], "caution": "Some of these results are doubtful; see the notes after them.", "structure": {"cell": {"a": 15.971, "b": 14.508, "c": 8.255}, "sites": [["Sr", "4c", 0.1256, 0.25, 0.0035], ["Sr", "4c", 0.3733, 0.25, 0.0923], ["Sr", "8d", 0.1091, 0.0597, 0.6264], ["Sr", "8d", 0.1146, 0.5987, 0.0875], ["Mn", "4c", 0.0783, 0.25, 0.4033], ["Mn", "8d", 0.2024, 0.0876, 0.2586], ["Sb", "4c", 0.0013, 0.25, 0.707], ["Sb", "4c", 0.2478, 0.25, 0.4163], ["Sb", "8d", 0.0254, 0.0961, 0.2413], ["Sb", "8d", 0.2485, 0.5691, 0.4331]], "relaxed_in": "r²SCAN+rVV10", "starting_structure": "a measured one from the Crystallography Open Database", "slab": {"atoms": 120, "thickness_A": 14.7, "surface_cell": {"a": 14.51, "b": 17.98, "gamma": 90.0}}}, "values": {"surface_energy_J_per_m2": null, "ionisation_energy_eV": null, "electron_affinity_eV": null}, "ground_state": {"method": "r²SCAN+rVV10", "program": "dft", "energy_above_hull_meV_per_atom": 0, "magnetic_order": "antiferromagnetic"}, "notes_on_the_results": {"notes": ["The slab, or the cell that it's set against, may not have kept the crystal's state of spins and orbitals, since the slab has under a quarter of that cell's gap. So its figures are unreliable, and none is given as a value.", "The cut breaks 11.5 Sr–Sb (3.15 to 3.52 Å) and 1.5 Mn–Sb (2.81 Å) bonds per nm², besides 3.1 Sr–Mn (3.85 to 3.86 Å) contacts, for the two new faces together."], "on_the_method": {"known_error": "None applies, since it gives no value."}}, "run_times": {"this_property": ["The learned potential PET-OMat, first guess at the structure, which DFT may not use (60 atoms): 11 s on 4 vCPUs (AMD EPYC).", "The learned potential PET-OMat, screening and relaxations of candidate slabs, 4 runs: from 68 s (at most 96 atoms, 1 face) to 4.5 min (at most 153 atoms, 9 faces) on 16 vCPUs, summing to 9.2 min.", "r²SCAN+rVV10 relaxation in a fixed cell, 6 runs (spin-polarised, cell with vacuum): from 82 s (60 atoms, 4 k-points, 5 steps) to 6.0 min (120 atoms, 4 k-points, 4 steps) on 16 vCPUs (AMD EPYC), summing to 22 min.", "r²SCAN+rVV10 relaxation in a fixed cell, 5 runs (spin-polarised, cell with vacuum): from 3.2 min (120 atoms, 6 k-points, 5 steps) to 13 min (180 atoms, 9 k-points, 4 steps) on 32 vCPUs, summing to 35 min.", "r²SCAN+rVV10 single point, 14 runs (spin-polarised): from 43 s (60 atoms, 2 k-points, cell with vacuum) to 7.4 min (60 atoms, 144 k-points) on 16 vCPUs (AMD EPYC), summing to 43 min.", "r²SCAN+rVV10 single point, 2 runs (spin-polarised, cell with vacuum): 11 min (180 atoms, 4 k-points) and 12 min (120 atoms, 16 k-points) on 32 vCPUs (Intel Xeon).", "r²SCAN+rVV10 single point with band energies (180 atoms, 4 k-points, bands at 12 k-points, spin-polarised, cell with vacuum): 21 min on 32 vCPUs (Intel Xeon).", "r²SCAN+rVV10 single point with band energies, 4 runs (spin-polarised): from 35 s (60 atoms, 4 k-points, bands at 1 k-point) to 28 min (120 atoms, 6 k-points, bands at 17 k-points, cell with vacuum) on 16 vCPUs (AMD EPYC), summing to 51 min.", "r²SCAN+rVV10 single point, out of memory (180 atoms, 16 k-points, spin-polarised, cell with vacuum): 24 s on 16 vCPUs (AMD EPYC).", "HSE06 single point with band energies (60 atoms, 2 k-points, bands at 2 k-points, spin-polarised): 1.7 min on 32 vCPUs (AMD EPYC).", "HSE06 single point (60 atoms, 2 k-points, spin-polarised): 55 s on 32 vCPUs (AMD EPYC).", "HSE06 single point, 2 runs (60 atoms, spin-polarised, cell with vacuum): 4.1 min (2 k-points) and 14 min (4 k-points) on 16 vCPUs (AMD EPYC).", "Together these used 82 vCPU-hours.", "These runs were for 5 cuts of its faces together."]}}